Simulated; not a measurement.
{"reaction": "Co(CO)2(NO)(PMe3) → Co(CO)2(NO) + PMe3", "what": "Loss of PMe3 from dicarbonyl(nitrosyl)(trimethylphosphine)cobalt as a neutral molecule, in the gas", "ligands": {"CO": "carbonyl", "NO": "nitrosyl", "PMe3": "trimethylphosphine"}, "about": "Each species is calculated as one uncharged molecule in vacuum, in its lowest form found, whatever its form in a real solid, liquid or vapour. Molecules are chosen to fill series, and some have never been made.", "series": ["Loss of L from Co(CO)2(NO)L as a neutral molecule, in the gas"], "method": {"program": "The DFT code, in Gaussian basis sets, with all electrons and scalar relativity (X2C).", "structures": "Shapes, conformers and spins were searched with the learned potential OrbMol-v2. The lowest few of each spin were then relaxed in PBE0-D3(BJ), which also gave the harmonic vibrations. That used x2c-TZVPPall on C and H, and the energies' basis on other atoms.", "energies": "Single points on those structures, each with a search for lower electronic states, in x2c-TZVPPall (quadruple zeta from K on) with added diffuse functions, and with no counterpoise correction. Open shells are unrestricted, and so is a singlet where that lowers it. Each species has the spin that is lowest in ωB97M-V, which is the main method. ωB97M(2) is a double hybrid. Its second-order term can fail badly for a partly filled d shell, above all in the first row.", "thermal_terms": "An ideal gas at 1 bar, of rigid rotors with PBE0-D3(BJ)'s unscaled harmonic vibrations. The entropy of modes under about 100 cm⁻¹ is damped by Grimme's formula. Only one conformer counts, so entropies and free energies of floppy molecules are rough. All the methods share these terms, and the spin–orbit shift.", "charges_and_bond_orders": "Intrinsic charges and spin populations come from the DFT code's own form of intrinsic atomic orbitals, and bond orders are Wiberg–Mayer indices in similar orbitals.", "spin_orbit_coupling": "Only degenerate radicals' first-order lowering is counted, from their PBE0 orbitals, or for a free atom from the DFT code's built-in PBE atom."}, "check_against_measurements": "On 25 measured binding enthalpies of neutral ligands (mostly CO on transition metals, and amines and ethers on group 13), ωB97M-V is off by a mean of 13 kJ/mol (12%), and misses the marks that were set beforehand. Its changes between like molecules are 52% off, and 23 of the 27 clear ones have the right sign. The other methods' mean errors are PBE0-D3(BJ) 14% (a miss), r²SCAN-D4 17% (a miss), ωB97M(2) 27% (a miss), CCSD(T) 9.9% on 18. CCSD(T)'s leaves out 2 cases with a free Cu atom or opposed spins, withheld by a rule made after this check showed that such values can be far off.", "check_of_the_search": "Of 139 random reactions that were searched again, with 2.5 times the effort and other random starts, 0 of 263 species and 2 of 32 saddles came out over 4 kJ/mol lower. The largest fall in a barrier was 41 kJ/mol (13%). The reaction enthalpies moved by a mean of 0.1 kJ/mol (0.04%). That leaves out 1 whose repeat hadn't ended.", "doubts": ["Some of these results are doubtful; see the notes after them."], "products_less_reactants": {"enthalpy_at_298_K_kJ_per_mol": {"ωB97M-V": 151.3, "PBE0-D3(BJ)": 173.9, "r²SCAN-D4": 211.7, "ωB97M(2)": 297.6}, "agreement": "The 4 values agree on its sign. They span 146 kJ/mol, or 97% of ωB97M-V's.", "no_value": {"CCSD(T)": "A species has opposed spins, which this run wasn't set up to hold."}, "its_parts_kJ_per_mol": {"ωB97M-V electronic energy": 160.3, "spin–orbit shift": 0.0, "PBE0-D3(BJ) zero-point energy": -9.3, "heating to 298 K": 0.3}, "PBE0-D3(BJ)_entropy_at_298_K_J_per_mol_K": 176, "ωB97M-V_Gibbs_energy_at_1_bar_kJ_per_mol": {"298 K": 99, "500 K": 60, "700 K": 23}, "D3(BJ)_dispersion's_part_of_PBE0's_value_kJ_per_mol": 22.4}, "the_broken_bond_in_PBE0-D3(BJ)": {"ligand": "PMe3", "distances_Å": {"Co–P": 2.184}, "bond_order": 0.38, "relaxed_force_constant_N_per_m": 143, "ligand's_intrinsic_charge_e": 0.24, "ligand's_Bader_charge_e": 0.28, "electronic_energy_to_part_the_unrelaxed_fragments_kJ_per_mol": 200, "their_relaxation_afterwards_kJ_per_mol": {"the rest": -13, "the ligand": -5}}, "ceilings_on_the_rate": {"method": "A rough ceiling, as no path was searched: the equilibrium constant, times the rate at which the two products would rejoin if every collision of hard spheres 5 Å across did so, and at most kT/h. A barrier to rejoining, a change of spin or the need to line up makes the real rate lower, perhaps by powers of ten. It's the forward rate alone, in the high-pressure limit, so a small molecule at a reactor's pressure can be far slower, and a surface far faster. The rates aren't checked against measurements, and an error of 10 kJ/mol changes one 8-fold at 300 °C. The methods share their entropies, whose error can be tenfold too, and isn't in the spread.", "200 °C": {"log10_of_the_rate_per_s": {"ωB97M-V": 2.5, "PBE0-D3(BJ)": 0.0, "r²SCAN-D4": -4.2, "ωB97M(2)": -13.7}, "spread_across_methods_in_powers_of_ten": 16.2, "in_ωB97M-V": {"set_by": "the products' parting", "ΔH_kJ_per_mol": 149, "log10_of_the_prefactor_of_exp(−ΔH/RT)_per_s": 19.0}}, "300 °C": {"log10_of_the_rate_per_s": {"ωB97M-V": 5.4, "PBE0-D3(BJ)": 3.4, "r²SCAN-D4": -0.1, "ωB97M(2)": -7.9}, "spread_across_methods_in_powers_of_ten": 13.3, "in_ωB97M-V": {"set_by": "the products' parting", "ΔH_kJ_per_mol": 148, "log10_of_the_prefactor_of_exp(−ΔH/RT)_per_s": 18.9}}, "400 °C": {"log10_of_the_rate_per_s": {"ωB97M-V": 7.5, "PBE0-D3(BJ)": 5.7, "r²SCAN-D4": 2.8, "ωB97M(2)": -3.8}, "spread_across_methods_in_powers_of_ten": 11.4, "in_ωB97M-V": {"set_by": "the products' parting", "ΔH_kJ_per_mol": 147, "log10_of_the_prefactor_of_exp(−ΔH/RT)_per_s": 18.9}}}, "species": [{"species": "Co(CO)2(NO)(PMe3)", "name": "dicarbonyl(nitrosyl)(trimethylphosphine)cobalt", "formula": "C5H9CoNO3P", "spin": "singlet", "⟨S²⟩_in_ωB97M-V": 0.516, "starts_relaxed": {"by the learned potential": 24, "by DFT, until clearly higher": 3}, "in_PBE0-D3(BJ)": {"bonds_to_the_centre": [{"ligand": "CO", "count": 2, "distances_Å": {"Co–C": 1.775}, "bond_order": 0.74, "relaxed_force_constant_N_per_m": 263, "ligand's_intrinsic_charge_e": -0.25}, {"ligand": "NO", "count": 1, "distances_Å": {"Co–N": 1.641}, "bond_order": 1.05, "relaxed_force_constant_N_per_m": 314, "ligand's_intrinsic_charge_e": -0.35}, {"ligand": "PMe3", "count": 1, "distances_Å": {"Co–P": 2.184}, "bond_order": 0.38, "relaxed_force_constant_N_per_m": 143, "ligand's_intrinsic_charge_e": 0.24}], "angles_degrees": {"C–Co–C": [103], "C–Co–N": [120, 121], "C–Co–P": [99], "N–Co–P": [111]}, "centre's_charge_e": {"intrinsic": 0.6, "Bader": 0.57}, "centre's_intrinsic_spin_population": 0.75, "dipole_moment_D": 5.03, "highest_filled_level_eV": -6.07, "orbital_gap_eV": 4.93, "zero_point_energy_kJ_per_mol": 365.9, "entropy_at_298_K_J_per_mol_K": 509, "strongest_harmonic_infrared_bands_[cm⁻¹,km/mol]": [[611, 79], [968, 160], [1885, 1260], [2080, 1058], [2121, 596]], "atoms_Å": "Co 0.000 0.000 0.000; C -1.209 -1.101 -0.690; O -1.991 -1.819 -1.110; C 1.387 -0.217 -1.085; O 2.295 -0.359 -1.762; N -0.426 1.500 0.509; O -0.710 2.547 0.919; C 1.316 -2.878 1.294; P 0.669 -1.223 1.682; C 2.010 -0.489 2.670; C -0.603 -1.576 2.935; H 2.171 -2.784 0.623; H 1.625 -3.409 2.197; H 0.546 -3.456 0.782; H 2.881 -0.334 2.033; H 2.286 -1.129 3.510; H 1.687 0.482 3.044; H -1.422 -2.125 2.470; H -0.199 -2.161 3.763; H -1.000 -0.634 3.316"}}, {"species": "Co(CO)2(NO)", "name": "dicarbonyl(nitrosyl)cobalt", "formula": "C2CoNO3", "spin": "singlet", "⟨S²⟩_in_ωB97M-V": 1.048, "starts_relaxed": {"by the learned potential": 16, "by DFT, until clearly higher": 6}, "in_PBE0-D3(BJ)": {"bonds_to_the_centre": [{"ligand": "CO", "count": 2, "distances_Å": {"Co–C": 1.808}, "bond_order": 0.74, "relaxed_force_constant_N_per_m": 226, "ligand's_intrinsic_charge_e": -0.16}, {"ligand": "NO", "count": 1, "distances_Å": {"Co–N": 1.682}, "bond_order": 0.94, "relaxed_force_constant_N_per_m": 304, "ligand's_intrinsic_charge_e": -0.35}], "angles_degrees": {"C–Co–C": [108], "C–Co–N": [121]}, "centre's_charge_e": {"intrinsic": 0.67, "Bader": 0.75}, "centre's_intrinsic_spin_population": 1.34, "dipole_moment_D": 1.57, "highest_filled_level_eV": -6.55, "orbital_gap_eV": 3.68, "zero_point_energy_kJ_per_mol": 61.1, "entropy_at_298_K_J_per_mol_K": 370, "strongest_harmonic_infrared_bands_[cm⁻¹,km/mol]": [[396, 42], [469, 74], [1877, 1024], [2114, 1407], [2177, 461]], "atoms_Å": "Co 0.000 0.000 0.000; C -0.309 1.130 -1.377; O -0.464 1.918 -2.178; C 1.664 -0.680 -0.195; O 2.744 -1.023 -0.256; N -0.623 0.320 1.529; O -0.992 0.613 2.592"}}, {"species": "PMe3", "name": "trimethylphosphine", "formula": "C3H9P", "smiles": "CP(C)C", "spin": "singlet"}], "notes_on_the_results": {"doubts": ["Without the double hybrid the functionals' values of the reaction energy still span 60 kJ/mol, and no CCSD(T) decides between them.", "The reaction energy by ωB97M(2) lies 86 kJ/mol outside the range of ωB97M-V, PBE0-D3(BJ) and r²SCAN-D4. Either side may be wrong, as where one determinant describes a species badly.", "In ωB97M-V, Co(CO)2(NO)(PMe3) is a mixture of spins (⟨S²⟩ is 0.52, against 0.00 for a pure singlet), and its energy isn't corrected for that.", "The DFT code warned of Co(CO)2(NO)(PMe3) in r²SCAN-D4 (changed spin), so that method's value is less sure.", "In ωB97M-V, Co(CO)2(NO) is a mixture of spins (⟨S²⟩ is 1.05, against 0.00 for a pure singlet), and its energy isn't corrected for that.", "The DFT code warned of Co(CO)2(NO) in r²SCAN-D4 (changed spin), so that method's value is less sure."]}, "run_times": ["search over shapes, conformers and spins, with the learned potential OrbMol-v2, 3 runs (7 to 20 atoms): 17 to 130 s each on 4 vCPUs (AMD EPYC).", "PBE0-D3(BJ) relaxations and vibrations, in the DFT code (20 atoms): 2,413 s on 8 vCPUs (AMD EPYC).", "single points in four functionals, with PBE0's charges and bond orders, in the DFT code (20 atoms): 605 s on 8 vCPUs (AMD EPYC).", "PBE0-D3(BJ) relaxations and vibrations, in the DFT code, 2 runs (7 to 13 atoms): 23 to 2,019 s each on 4 vCPUs (AMD EPYC).", "single points in four functionals, with PBE0's charges and bond orders, in the DFT code, 2 runs (7 to 13 atoms): 56 to 264 s each on 4 vCPUs (AMD EPYC).", "CCSD(T) in a triple-zeta basis, and MP2 in a quadruple-zeta one, in the DFT code, 2 runs (20 atoms): 79 to 104 s each on one H100.", "CCSD(T) in a triple-zeta basis, and MP2 in a quadruple-zeta one, in the DFT code, 2 runs (7 atoms): 243 to 324 s each on 8 vCPUs (AMD EPYC).", "CCSD(T) in a triple-zeta basis, and MP2 in a quadruple-zeta one, in the DFT code (13 atoms): 18 s on 16 vCPUs (AMD EPYC).", "PBE0-D3(BJ) single points of the two unrelaxed fragments, in the DFT code (7 atoms): 42 s on 8 vCPUs (AMD EPYC)."]}